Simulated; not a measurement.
{"formula": "Ca6SbO8", "space_group": "Fm-3m", "property": "Mössbauer parameters", "of": {"nucleus": "121Sb"}, "method": {"name": "r²SCAN", "program": "dft", "known_error": "In our tests its isomer shifts missed 16 measured ones by 0.5 mm/s on average, and its quadrupole couplings missed 83 measured ones of various elements, three of them Sb's, by 10% in the median."}, "notes": ["The parameters are for atoms at rest. Velocities are for the γ ray of 37.13 keV.", "The isomer shift is against InSb, from the density at the nucleus by a straight line that is fitted to the measured shifts of 16 sites. In our tests that line put InSb itself at +0.47 mm/s, and not at zero. How well it ranks similar crystals hasn't been tested.", "The values leave out spin–orbit coupling."], "caution": "The crystal's structure or ground state is in some doubt; see the notes after the results.", "values": {"sites": {"Sb": {"isomer_shift_mm_per_s": -1.81, "quadrupole_coupling_mm_per_s": 0}}}, "structure": {"cell": {"a": 9.575}, "sites": [["Ca", "24d", 0, 0.25, 0.25], ["Sb", "4a", 0, 0, 0], ["O", "8c", 0.25, 0.25, 0.25], ["O", "24e", 0.223, 0, 0]], "relaxed_in": "r²SCAN", "starting_structure": "a calculated one from the Alexandria database"}, "ground_state": {"method": "r²SCAN", "program": "dft", "energy_above_hull_meV_per_atom": 83, "magnetic_order": "none"}, "notes_on_the_results": {"notes": ["By Löwdin's projections, Sb's valence shell holds 1.38 s and 1.80 p electrons. These counts move charge from anions to cations, so they compare only between sites with like neighbours, and to about 0.03 electron. In a few test crystals an s electron was worth about −19 mm/s of shift, and a p electron +1.", "The remaining notes are on the crystal's structure and ground state.", "The ground state's Fermi level lies about 1.2 eV above a gap of about 2.7 eV, with 1 electron between them for every 15 atoms, and about 0.3 eV below a gap of about 0.9 eV, with 1 hole between them for every 15 atoms.", "By the formula's charges, its Sb has a partly filled s shell, so in the real crystal those ions may split into two valences and open a gap. In our tests BaBiO₃, SrBiO₃ and BiO₂ were metals with one Bi site, but had gaps in lower forms with two."]}, "run_times": {"this_property": ["r²SCAN single point with electric field gradients, 2 runs (15 atoms): 10 s (432 k-points) and 16 s (1,024 k-points) on 4 vCPUs (AMD EPYC).", "r²SCAN single point (15 atoms, 432 k-points): 15 s on 4 vCPUs (AMD EPYC).", "Together these used 2.7 vCPU-minutes."]}}